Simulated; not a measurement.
{"formula": "ZnBeI4", "space_group": "I222", "property": "band gap", "method": {"name": "HSE06, without phonons or spin–orbit coupling, but for the values that name the coupling", "program": "dft"}, "notes": ["The change that spin–orbit coupling makes to the gap is from HSE06 made self-consistent with it.", "Coordinates of k are in the reciprocal axes of the conventional cell."], "structure": {"cell": {"a": 6.323, "b": 6.067, "c": 11.266}, "sites": [["Zn", "2a", 0, 0, 0], ["Be", "2b", 0.5, 0, 0], ["I", "8k", 0.2285, 0.27, 0.3771]], "relaxed_in": "r²SCAN+rVV10", "starting_structure": "a calculated one from the Open Quantum Materials Database"}, "values": {"band_gap_eV": 4.08, "gap_type": "indirect", "valence_top_at": "Γ", "conduction_bottom_at": "zone-boundary point k = (0, 0, 1)", "least_direct_gap_eV": 4.49, "least_direct_gap_at": "Γ", "band_gap_with_spin_orbit_eV": 3.69, "least_direct_gap_with_spin_orbit_eV": 4.1}, "ground_state": {"method": "r²SCAN+rVV10", "program": "dft", "energy_above_hull_meV_per_atom": 26, "band_gap_eV": 3.42, "band_gap_with_spin_orbit_eV": 3.07, "magnetic_order": "none"}, "notes_on_the_results": {"on_the_method": {"known_error": "In our tests on ten ionic halides to which it gave 4 to 6 eV, HSE06 was 1.1 to 2.6 eV narrower than the measured band gap."}}, "run_times": {"this_property": ["HSE06 single point with band energies (6 atoms, 3×3×3 k-mesh, bands at 9 k-points): 26 s on 16 vCPUs (Intel Xeon).", "HSE06 single point (6 atoms, 16 k-points): 12 s on 16 vCPUs (Intel Xeon).", "HSE06+SOC single point (6 atoms, 16 k-points): 49 s on 16 vCPUs (Intel Xeon).", "Together these used 23 vCPU-minutes."]}}